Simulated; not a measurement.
{"formula": "CaHfO3", "space_group": "Pnma", "property": "dielectric response", "method": {"name": "r²SCAN perturbation theory, at 0 K", "program": "dft", "known_error": "In our tests against measurements, in r²SCAN, electronic permittivities under 5, in transition metals' compounds, were typically 10% off (4 crystals), and static ones from 20 to 40 were 16% off (20, mostly measured at room temperature)."}, "notes": ["The indices and the reflectance, at normal incidence, hold well below the gap and above the vibrations, and the polarisability is by Clausius and Mossotti's relation. A single permittivity is a mean over directions, and the single index and the reflectance follow from the mean electronic permittivity. The principal indices are listed lowest first, and the birefringence is their spread.", "Tensors have x along a and y in the plane of a and b, and a Born tensor is that of the atom at its site's listed position, with a row for each direction of the field. An element's sites are numbered in the structure's order.", "The listed frequencies are harmonic, at Γ and transverse, with each degenerate set given once. Stability away from Γ wasn't calculated.", "The values leave out spin–orbit coupling.", "The remaining notes are on the crystal's structure and ground state.", "The gap in r²SCAN is typically 20 to 30% too narrow, by our tests."], "structure": {"cell": {"a": 5.734, "b": 7.969, "c": 5.556}, "sites": [["Ca", "4c", 0.0501, 0.25, 0.4873], ["Hf", "4a", 0, 0, 0], ["O", "4c", 0.4618, 0.25, 0.6038], ["O", "8d", 0.2011, 0.5548, 0.6985]], "relaxed_in": "r²SCAN", "starting_structure": "a calculated one from the Materials Project"}, "values": {"static_permittivity": 29.5, "electronic_permittivity": 4.09, "ionic_permittivity": 25.5, "refractive_index": 2.02, "principal_refractive_indices": [2.012, 2.025, 2.028], "birefringence": 0.017, "reflectance_below_the_gap": 0.114, "electronic_polarisability_Å3_per_formula_unit": 7.68, "static_permittivity_tensor": [[24.6, 0, 0], [0, 38.9, 0], [0, 0, 25.1]], "electronic_permittivity_tensor": [[4.11, 0, 0], [0, 4.05, 0], [0, 0, 4.1]], "born_charges_e": [{"site": "Ca", "mean": 2.41, "tensor": [[2.41, 0, 0.16], [0, 2.35, 0], [0.12, 0, 2.47]]}, {"site": "Hf", "mean": 5.52, "tensor": [[5.59, -0.09, -0.22], [-0.24, 5.47, -0.36], [0.37, 0.53, 5.5]]}, {"site": "O1", "mean": -2.64, "tensor": [[-1.77, 0, -0.13], [0, -4.14, 0], [-0.03, 0, -2.03]]}, {"site": "O2", "mean": -2.64, "tensor": [[-3.12, 0.12, 1.17], [0.12, -1.85, 0.03], [1.14, 0.03, -2.97]]}], "infrared_active_frequencies_cm-1": [88, 113, 118, 129, 166, 177, 181, 186, 198, 243, 244, 245, 252, 265, 298, 317, 331, 356, 390, 400, 468, 496, 516, 521, 540], "permittivity_that_each_adds": [3.0, 0.74, 0.48, 3.86, 0.77, 0.0, 2.54, 3.69, 0.01, 0.81, 0.3, 2.35, 2.22, 0.09, 0.04, 1.42, 0.91, 0.63, 0.07, 0.0, 0.08, 0.02, 0.55, 0.48, 0.37], "other_optical_frequencies_cm-1": [86, 112, 142, 164, 166, 182, 185, 188, 192, 214, 216, 230, 239, 264, 296, 315, 316, 360, 365, 366, 432, 439, 446, 478, 486, 522, 580, 584, 590, 734, 772, 794], "highest_polar_longitudinal_frequency_cm-1": 718}, "ground_state": {"method": "r²SCAN", "program": "dft", "energy_above_hull_meV_per_atom": 0, "magnetic_order": "none"}, "notes_on_the_results": {"notes": ["Of the 25.5 that the ions add to the mean permittivity, 3.86 comes from the vibration at 129 cm⁻¹ (kinetic energy 39% Ca, 32% O and 29% Hf), 3.69 from that at 186 cm⁻¹ (48% O, 38% Hf and 14% Ca) and 3.00 from that at 88 cm⁻¹ (69% Hf and 27% O). The polar vibrations' mean frequency, weighted by what each adds and taken over inverse squares, is 155 cm⁻¹.", "The lowest optical vibration's kinetic energy is 79% Hf and 17% O, and the highest one's 100% O.", "The structure's symmetry forbids piezoelectricity."]}, "run_times": {"this_property": ["r²SCAN DFPT Γ-point phonons, permittivity and Born charges with their ground state (20 atoms, 36 k-points, 144-point k-mesh for the field's response in a reduced basis): 7.0 min on 16 vCPUs (Intel Xeon)."]}}